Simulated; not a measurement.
{"formula": "MgMnRh2C", "space_group": "P4/mmm", "property": "magnetic ground state among collinear orders", "method": {"name": "r²SCAN", "program": "dft", "known_error": "On metals of V to Ni other than oxides and halides in our tests, it told rightly whether a magnet has a net moment or is an antiferromagnet in 82 of 96, made strong magnets' net moments 14% too large on average, and gave moments to 13 of 22 that have no magnetic order. Its competing phases and elements may have used any of our builds. Put on one zero, their energies agreed within 0.13 meV per atom in nine of ten, but about one magnetic run in fifty ended in another state."}, "notes": ["The moments are spins alone, and a site's is that within a sphere whose radius is about 0.4 of its atom's shortest bond.", "Plain r²SCAN's moments in the antiferromagnetic metals that we tested were about right where the measured ones are large, but 1 to 2 μB too high where those are about 2 μB or less. Plain r²SCAN also gives moments, small or large, to many metals that have no magnetic order."], "caution": "Some of these results are doubtful; see the notes after them.", "structure": {"cell": {"a": 4.063, "c": 3.951}, "sites": [["Mg", "1a", 0, 0, 0], ["Mn", "1c", 0.5, 0.5, 0], ["Rh", "2e", 0, 0.5, 0.5], ["C", "1d", 0.5, 0.5, 0.5]], "relaxed_in": "r²SCAN", "starting_structure": "a calculated one from the Alexandria database"}, "values": {"magnetic_order": "antiferromagnetic", "kind_of_order_is_decided_in_this_method": true, "net_moment_μB_per_formula_unit": 0.0, "site_moments_μB": {"Mn": [3.05, -3.05], "C": [0.09, -0.09]}, "list_of_orders": [{"order": "the ground state's order (spins opposed in none of the Mn–Mn pairs at 3.98 Å and all at 4.07 Å)", "energy_meV_per_magnetic_atom": -184}, {"order": "spins opposed in none of the Mn–Mn pairs at 3.98 Å and half at 4.07 Å", "energy_meV_per_magnetic_atom": -93}, {"order": "spins opposed in all of the Mn–Mn pairs at 3.98 Å and none at 4.07 Å", "energy_meV_per_magnetic_atom": -69}, {"order": "parallel spins", "energy_meV_per_magnetic_atom": 0}]}, "ground_state": {"method": "r²SCAN", "program": "dft", "energy_above_hull_meV_per_atom": 80}, "notes_on_the_results": {"notes": ["By their coarse meshes of k-points, the list's energies can be several meV off.", "Spins are parallel out to 3.95 Å, and opposed in all of the Mn–Mn pairs at 4.06 Å and in all at 5.67 Å. The spins form alternating (110) layers, 2.9 Å apart.", "This is the lowest state found from six collinear starts. The list's distances and energies, per Mn, are from rougher runs with fewer k-points, on the structure relaxed from parallel spins. With the two compared states relaxed and with the full k-points, this state lies 185 meV per Mn below parallel spins. The list leaves out further states, from +17.2 up."]}}